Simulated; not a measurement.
{"formula": "GaAs", "space_group": "P6_3mc", "property": "point defect", "of": {"defect": "Mg on Ga's site"}, "method": {"name": "HSE06 supercell at one k-point, with the atoms held where r²SCAN left them after a search in PBEsol, and corrected for its size", "program": "VASP 6.6.1, with our DFT code for the band gap and the permittivities, and pydefect 0.10.1 for the correction", "known_error": "Only two deep acceptors' levels were checked, which were 0.06 and 0.13 eV deeper than measured."}, "notes": ["Charges from +1 to −1 were calculated, in a supercell of 48 atoms whose images lie 10.4 Å apart. There, at one mean-value k-point, away from Γ, VASP relaxed eight defect structures with PBEsol, and then, with r²SCAN, the best at each charge that the defect held. A relaxation stops, often at its first step in the second functional, once it is predicted to gain under 4 meV more in the first or 8 meV in the second, and that gain is counted. One that runs out of steps may have up to 50 meV left. The size correction (after Kumagai and Oba) uses a static permittivity of 12.7 to 13.4 by axis.", "Only the nearest neighbours are listed, so longer bonds may be left out.", "A shallow level's depth isn't the hybrid's own, since the model takes its mass and permittivity from the study in r²SCAN."], "caution": "Some of these results are doubtful; see the notes after them.", "values": {"host_band_gap_eV": 1.34, "stable_charges": [0, -1], "transition_levels": [{"charges": "0/-1", "above_valence_band_eV": 0.04, "below_conduction_band_eV": 1.31, "kind": "shallow acceptor"}]}, "measured": ["Measured on GaAs (zincblende, F-43m): defect level above the valence band 0.028 eV (for Mg, acceptor, Ga site).", "Measured on GaAs (zincblende, F-43m): defect level above the valence band 0.028 eV (for Mg, acceptor).", "Measured on GaAs (F-43m): defect level above the valence band 28.8 meV (for Mg, acceptor).", "Measured on GaAs (F-43m): defect level above the valence band 0.03 eV (for Mg, shallow acceptor)."], "structure": {"cell": {"a": 3.994, "c": 6.587}, "sites": [["Ga", "2b", "1/3", "2/3", 0], ["As", "2b", "1/3", "2/3", 0.3739]], "relaxed_in": "r²SCAN", "starting_structure": "a calculated one from the Open Quantum Materials Database"}, "ground_state": {"method": "r²SCAN", "program": "our DFT code", "energy_above_hull_meV_per_atom": 11, "magnetic_order": "none"}, "notes_on_the_results": {"notes": ["VASP then ran HSE06 on two of the defect's structures and on the perfect cell, with the atoms held. Those are the states that were stable in r²SCAN or might become so, and the hybrid hasn't tested any other charge. The valence-band top is the perfect cell's highest level, moved by r²SCAN's step from its k-point to the true top, and the gap of 1.3 eV is HSE06's by our DFT code.", "As the Fermi level rises through the gap, the defect's charge goes from 0 to −1. (0/−1) is shallow: no deeper state of its hole was found, and a hydrogen-like model with a calculated band mass of 0.47 free-electron masses binds it by roughly 0.039 eV. No positive state was found to be stable in the gap.", "Counting from the valence-band top, the study from r²SCAN's energies, in the same gap, has (0/−1) shallow, about 0.039 eV from the valence-band top by a hydrogen-like model.", "At a charge of −1, it has 4 As at 2.53 Å, where Ga had 4 As at 2.45 Å.", "In HSE06 some of the charge is in a band at a charge of 0, so that state is left out.", "These further numbers aren't settled. A state at a charge of 0 isn't counted, since some of the charge is in a band. If it is counted, then by HSE06's own states, at 0 and −1, (0/−1) lies 0.04 eV inside the valence band. The energy of so spread a hole depends on the cell. At its one k-point, the perfect crystal's highest filled level lies 0.36 eV below the valence-band top, and the hole gains up to 0.12 eV by exchange with itself.", "The remaining notes are on the crystal's structure and ground state.", "The crystal lies 11 meV per atom above another structure of this formula, a measured one (COD 9008845) in space group F-43m.", "At its size, the gap in r²SCAN is typically 20 to 40% too narrow, by our tests, and can be under half the real one."]}, "run_times": {"this_property": ["Our DFT code, r²SCAN single point (4 atoms, 144 k-points): 5 s on 4 vCPUs (AMD EPYC).", "Our DFT code, HSE06 single point with band energies (4 atoms, 196 k-points, bands at 1 k-point): 20 s on 16 vCPUs (AMD EPYC).", "Our DFT code, r²SCAN single point with band energies (4 atoms, 320 k-points, bands at 4 k-points): 7 s on 4 vCPUs (AMD EPYC).", "Our DFT code, r²SCAN DFPT Γ-point phonons, permittivity and Born charges with their ground state (4 atoms, 320 k-points, 1,152-point k-mesh for the density and further k-points of its own for the field's response): 88 s on 4 vCPUs (AMD EPYC).", "pydefect, finite-size charge corrections, 8 runs: 2 to 3 s each on 4 vCPUs, summing to 22 s.", "Its runs, timed or not, include those on the perfect crystal, and the semilocal search for the defect's structures."]}}